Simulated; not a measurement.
{"formula": "Ta4ZnGeC2", "space_group": "P-6m2", "property": "Bader charges", "method": {"name": "r²SCAN, with Bader's analysis of the density", "program": "our DFT code", "known_error": "In our tests on over 100 crystals, our DFT code's and VASP's mean charges of an element differed by 0.01 e in the median, and by about 0.3 e at most, in perchlorates, where our DFT code's match a calculation with all the electrons."}, "notes": ["Sites are numbered by element in the order of the structure's list, and are given only where an element's atoms differ by 0.05 e or more.", "A Bader charge is not an oxidation state: in a salt it's usually smaller, and in an alloy it also counts how the atoms share the space.", "Our own script averages the atoms' charges, and gives any maximum of the density on a bond between two like atoms of a non-metal or metalloid to those atoms.", "Electrons between the atoms, as in an electride, count as an atom's unless the density has a maximum there.", "The values leave out spin–orbit coupling."], "values": {"mean_charges_e": {"Ta": 1.42, "Zn": -0.65, "Ge": -0.98, "C": -2.03}, "charges_of_unlike_sites_e": {"Ta1": 1.48, "Ta2": 1.37}, "mean_basin_volumes_Å3": {"Ta": 13.5, "Zn": 18.4, "Ge": 18.7, "C": 11.2}}, "structure": {"cell": {"a": 3.18, "c": 12.972}, "sites": [["Ta", "2g", 0, 0, 0.3488], ["Ta", "2h", "1/3", "2/3", 0.1663], ["Zn", "1a", 0, 0, 0], ["Ge", "1d", "1/3", "2/3", 0.5], ["C", "2i", "2/3", "1/3", 0.2557]], "relaxed_in": "r²SCAN", "starting_structure": "a calculated one from the Open Quantum Materials Database"}, "ground_state": {"method": "r²SCAN", "program": "our DFT code", "energy_above_hull_meV_per_atom": 69, "magnetic_order": "none"}, "run_times": {"this_property": ["Our DFT code, r²SCAN single point with Bader charges (8 atoms, 1,024 k-points): 43 s on 4 vCPUs (AMD EPYC)."]}}